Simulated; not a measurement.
{"formula": "Ca6Sn2NH", "space_group": "Fm-3m", "property": "band gap", "method": {"name": "HSE06, without phonons or spin–orbit coupling, but for the values that name the coupling", "program": "dft", "known_error": "In our tests on 27 semiconductors to which it gave under 1 eV, HSE06 missed the measured gap by 0.2 eV on average."}, "notes": ["The change that spin–orbit coupling makes to the gap is from HSE06 made self-consistent with it.", "In our tests on 16 gaps under 4 eV, HSE06 with the coupling was 0.2 eV narrower than measured on average, and it can be 1 eV narrower in an ionic crystal."], "structure": {"cell": {"a": 9.816}, "sites": [["Ca", "24e", 0.2402, 0, 0], ["Sn", "8c", 0.25, 0.25, 0.25], ["N", "4a", 0, 0, 0], ["H", "4b", 0.5, 0.5, 0.5]], "relaxed_in": "r²SCAN", "starting_structure": "a calculated one from the Alexandria database"}, "values": {"band_gap_eV": 0.99, "gap_type": "direct", "valence_top_at": "Γ", "conduction_bottom_at": "Γ", "least_direct_gap_eV": 0.99, "band_gap_with_spin_orbit_eV": 0.9, "least_direct_gap_with_spin_orbit_eV": 0.9}, "ground_state": {"method": "r²SCAN", "program": "dft", "energy_above_hull_meV_per_atom": 0, "band_gap_eV": 0.72, "band_gap_with_spin_orbit_eV": 0.63, "magnetic_order": "none"}, "run_times": {"this_property": ["HSE06 single point, 2 runs (10 atoms): 4 s (16 k-points) and 7 s (4×4×4 k-mesh) on 16 vCPUs (AMD EPYC).", "HSE06+SOC single point (10 atoms, 16 k-points): 16 s on 16 vCPUs (AMD EPYC).", "Together these used 7.2 vCPU-minutes."]}}